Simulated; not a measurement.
{"material": "amorphous SiO₂/largely crystalline HfO₂ with an oxide layer of 50% Eu and 50% Lu, at 10.9×10¹⁴ cations/cm²", "family": "thinner and thicker dipole layers between amorphous silica and largely crystalline hafnia", "design": {"dopant": "Eu", "codopant": "Lu", "share": 50, "cations": 12}, "added_cations_1e14_per_cm2": {"Eu": 5.44, "Lu": 5.44}, "method": "Learned potentials made this structure. NEP89 quenched the two films, and PET-MAD relaxed them, and then, with every mass set to 25 u, melted the middle of the stack at 5000 K, held it at 3200 K for 4.5 ps, cooled it to 1400 K in 9 ps and then to 100 K, and relaxed it. r²SCAN in VASP at 420 eV (PAW, Γ point, dipole correction) then relaxed it for up to 12 steps, towards 0.12 eV/Å. Atoms tagged 0 stayed where the potentials put them, and those tagged 2 moved as one body. A threshold shift is the vacuum step of a blank, which is the same stack with a layer of HfO₂, less this stack's. The learned potential is poor for open 4f shells, so it melted Y in place of Eu, and only the DFT relaxation tells the two apart. There Eu is trivalent, with its 4f electrons held in the core, so their levels are left out of the gap. Our DFT code has no PAW file of Eu, Gd or Yb with 4f in the core, so VASP calculated these cells. The undoped ones are our DFT code's. The blank's layer has as many cations as this one. What HSE06 adds to the blank is taken from a blank with eight. No cell was tested for whether bonds still join the silica to the hafnia.", "check_against_measurements": "At this dose the method failed its check. With La, Al and Y, mean shifts from the blank were 0.37 V off, where predicting no shift gives 0.29, though the three came out in the measured order. From the stack with no layer, which wasn't the check's zero, they were 0.20 V off. The measured values were interpolated or scaled from other doses, and the other elements and quantities are unchecked at this one. No measured shift was compared for Eu. No measured shift was compared for Lu.", "limits": "There is no silicon channel, gate metal or fixed charge, and the layer was put at the interface by hand. The potentials have no explicit long-range electrostatics. PET-MAD's energies favour large dipoles more than r²SCAN's do, so it probably exaggerates differences between layers. The slab's free faces can set its gap. The melt's height is fixed by an assumed volume for each oxide, which the added thickness mostly repeats.", "note": "This is one small glass. Its step scatters from glass to glass by 0.6 to 1.2 V, depending on the layer, so only the mean of many is a prediction. A state's shares are of its weight inside VASP's PAW spheres, and another division would give other shares.", "zero_of_the_shifts": "The blank only adds HfO₂ to HfO₂, which should shift nothing, yet its vacuum step lies 0.41 ± 0.05 V from that of the stack with no layer, for an unknown cause. So the zero of these shifts is unsure by about that much, and those from the blank were mostly more negative than the measured ones.", "threshold_shift_of_all_cells_V": {"mean": -0.545, "standard_error": 0.083, "cells": 128, "mean_from_the_stack_with_no_layer": -0.135}, "r2SCAN": {"vacuum_step_hafnia_less_silica_eV": 0.281, "slab_gap_eV": 3.906, "highest_filled_state_shares": {"Si": 0.0, "O": 0.95, "Hf": 0.05, "Lu": 0.0, "Eu": 0.0}, "lowest_empty_state_shares": {"Si": 0.2, "O": 0.39, "Hf": 0.03, "Lu": 0.08, "Eu": 0.29}, "threshold_shift_V": -1.735, "largest_force_left_eV_per_angstrom": 0.173, "dopants": {"Eu": {"effective_coordination_number": 5.43, "oxygen_bond_angstrom": 2.314, "share_of_its_oxygens_on_Si": 0.35, "share_of_its_oxygens_on_Hf": 0.46}, "Lu": {"effective_coordination_number": 4.59, "oxygen_bond_angstrom": 2.152, "share_of_its_oxygens_on_Si": 0.32, "share_of_its_oxygens_on_Hf": 0.32}}, "Si_O_Si_bridges": 43, "oxygens_on_one_Si": 10, "O_O_bonds": 0}, "structure_from_the_learned_potentials": {"cell_angstrom": [10.5, 10.5, 31.0], "elements": "Si O Si O O O O O O Si O O Si O O O Si O O O Si O O O Si O O O O O Si O Si Si Si Si Si Si O O O O O Si Si O O O Si O O Si O Si Si O O Si O Si O O O O Si O O O O O Si O O O O Hf O O O O Hf O O Hf O Hf Hf O O O O O Hf O Hf O Hf O Hf Hf Hf O Hf O Hf O Hf O Hf O O Hf O O Hf O Hf O O O O O O Hf Hf Hf Hf O O O O Hf O O O O O O O O O Hf O O O O Lu Lu Lu O Lu Lu O Eu O Eu O O Lu O Eu Eu O Eu O O O O Eu O O O O O", "tags": "110101100111101110000000111110101111000111001001001010011001101110010001122221121222121211112112111212122211222112112211121112211222222211112212111111111111111111111111111111", "positions_angstrom": [[9.745, 3.205, 13.86], [7.778, 10.43, 13.081], [9.562, 9.841, 6.783], [0.674, 1.592, 21.818], [8.583, 8.67, 6.175], [9.628, 4.768, 14.211], [10.28, 3.282, 12.229], [3.155, 3.699, 8.338], [9.185, 4.072, 6.078], [3.558, 5.122, 11.796], [2.034, 9.686, 12.789], [4.068, 0.801, 13.114], [7.533, 7.511, 9.984], [2.905, 9.26, 8.07], [3.917, 8.142, 10.171], [5.877, 3.337, 10.23], [2.808, 9.216, 9.722], [1.441, 1.63, 7.773], [7.373, 2.01, 6.257], [2.531, 6.176, 7.788], [7.741, 3.559, 6.709], [5.068, 5.57, 8.068], [2.299, 7.861, 5.847], [6.284, 1.317, 8.529], [2.897, 0.426, 12.115], [1.13, 3.167, 10.065], [8.538, 6.266, 10.032], [4.702, 4.142, 12.36], [8.291, 7.857, 13.404], [8.574, 0.166, 7.8], [8.472, 9.114, 12.403], [7.752, 3.458, 8.365], [4.833, 7.726, 11.446], [6.992, 2.446, 9.446], [6.109, 3.532, 11.843], [7.153, 1.322, 13.631], [7.122, 0.737, 7.272], [2.515, 6.272, 6.17], [0.587, 4.054, 7.793], [3.195, 0.106, 10.536], [6.301, 2.084, 12.496], [3.483, 5.375, 10.21], [2.121, 0.061, 5.869], [1.067, 1.28, 6.204], [4.382, 0.923, 14.734], [4.037, 5.784, 5.693], [10.129, 0.573, 5.87], [1.368, 8.78, 10.4], [3.575, 5.255, 8.622], [0.416, 9.106, 7.294], [7.344, 4.535, 12.204], [7.108, 8.424, 6.874], [3.964, 6.586, 12.376], [5.492, 5.781, 6.507], [1.964, 9.177, 6.744], [10.076, 9.536, 12.36], [8.038, 8.796, 10.879], [1.657, 3.068, 8.51], [7.347, 8.009, 8.433], [1.323, 3.117, 11.691], [6.133, 7.058, 10.735], [6.373, 9.893, 6.714], [0.924, 7.224, 12.632], [2.15, 4.411, 12.224], [0.948, 8.671, 11.995], [0.985, 2.749, 5.495], [1.237, 5.369, 5.622], [8.202, 2.251, 10.456], [6.233, 7.219, 6.241], [6.572, 4.59, 6.181], [0.334, 4.105, 6.193], [5.076, 8.785, 12.586], [9.401, 6.789, 19.714], [2.375, 8.224, 23.684], [0.612, 3.29, 25.499], [4.124, 7.11, 23.971], [5.869, 5.704, 23.485], [0.651, 9.529, 21.578], [4.094, 9.55, 21.55], [7.628, 0.484, 25.436], [5.871, 0.157, 21.441], [4.12, 3.294, 25.497], [0.618, 0.482, 25.442], [4.117, 1.859, 23.972], [6.059, 1.042, 14.827], [0.624, 7.107, 23.977], [9.306, 5.499, 21.326], [7.615, 3.293, 25.495], [9.234, 4.188, 19.592], [2.483, 4.098, 19.665], [2.316, 9.405, 19.619], [4.1, 4.309, 21.658], [9.366, 4.443, 25.072], [5.834, 1.515, 19.934], [5.896, 5.498, 21.336], [2.362, 0.447, 23.487], [9.447, 0.164, 21.383], [0.626, 6.866, 21.728], [7.614, 2.847, 20.101], [2.365, 4.442, 25.072], [2.352, 0.186, 21.353], [5.867, 2.975, 23.677], [0.649, 8.091, 19.978], [4.116, 5.734, 25.439], [0.613, 1.857, 23.97], [4.13, 8.542, 25.499], [6.202, 0.406, 18.165], [0.596, 4.352, 21.436], [5.868, 4.444, 25.066], [7.623, 8.543, 25.497], [5.874, 8.227, 23.676], [4.142, 8.094, 20.031], [7.586, 1.634, 21.812], [9.366, 5.703, 23.492], [2.375, 5.462, 21.353], [7.63, 4.319, 21.568], [9.376, 9.695, 25.068], [9.377, 8.225, 23.684], [5.834, 3.998, 19.804], [4.398, 0.908, 17.714], [7.667, 9.629, 21.409], [0.628, 8.54, 25.505], [5.781, 6.843, 19.818], [4.114, 2.892, 20.249], [0.693, 2.847, 20.044], [7.619, 1.859, 23.966], [5.876, 9.692, 25.067], [7.632, 6.824, 21.786], [3.889, 8.115, 17.937], [5.871, 0.45, 23.485], [7.614, 5.736, 25.444], [7.623, 7.11, 23.972], [4.12, 0.484, 25.441], [2.365, 2.971, 23.687], [9.372, 0.45, 23.481], [2.36, 5.699, 23.489], [0.358, 2.643, 18.036], [3.983, 9.964, 15.387], [4.108, 6.839, 21.809], [5.724, 9.519, 19.647], [0.618, 5.732, 25.449], [2.375, 9.693, 25.073], [9.437, 1.618, 19.998], [9.366, 2.977, 23.679], [8.995, 0.111, 15.792], [1.891, 1.708, 12.122], [0.696, 6.597, 14.693], [2.944, 9.988, 17.459], [8.229, 8.55, 15.79], [0.367, 2.334, 14.613], [4.4, 8.047, 14.509], [0.26, 10.433, 14.785], [6.256, 7.316, 15.113], [7.613, 8.188, 19.763], [0.735, 7.366, 17.98], [9.881, 5.559, 17.778], [2.692, 7.062, 15.381], [2.399, 1.599, 19.885], [2.549, 6.515, 17.469], [3.526, 2.129, 15.334], [9.582, 0.709, 17.838], [1.686, 2.766, 16.319], [7.472, 9.346, 17.679], [8.952, 4.283, 10.582], [1.193, 0.441, 16.622], [1.183, 5.002, 16.534], [8.341, 2.39, 14.01], [7.623, 1.823, 18.145], [7.639, 5.949, 14.178], [8.727, 6.411, 16.168], [4.124, 1.598, 21.847], [2.474, 6.784, 19.817], [9.666, 9.514, 19.513], [10.389, 8.428, 15.179]]}, "structure_after_r2SCAN": {"cell_angstrom": [10.5, 10.5, 31.0], "elements": "Si O Si O O O O O O Si O O Si O O O Si O O O Si O O O Si O O O O O Si O Si Si Si Si Si Si O O O O O Si Si O O O Si O O Si O Si Si O O Si O Si O O O O Si O O O O O Si O O O O Hf O O O O Hf O O Hf O Hf Hf O O O O O Hf O Hf O Hf O Hf Hf Hf O Hf O Hf O Hf O Hf O O Hf O O Hf O Hf O O O O O O Hf Hf Hf Hf O O O O Hf O O O O O O O O O Hf O O O O Lu Lu Lu O Lu Lu O Eu O Eu O O Lu O Eu Eu O Eu O O O O Eu O O O O O", "tags": "110101100111101110000000111110101111000111001001001010011001101110010001122221121222121211112112111212122211222112112211121112211222222211112212111111111111111111111111111111", "positions_angstrom": [[9.936, 3.255, 13.824], [7.952, 10.567, 12.803], [9.562, 9.841, 6.783], [0.834, 1.617, 21.43], [8.583, 8.67, 6.175], [9.831, 4.813, 14.175], [10.406, 3.284, 12.188], [3.155, 3.699, 8.338], [9.185, 4.072, 6.078], [3.666, 5.17, 11.791], [2.189, 9.668, 12.692], [4.291, 0.781, 12.904], [7.654, 7.486, 9.945], [2.905, 9.26, 8.07], [4.12, 8.157, 10.081], [5.901, 3.299, 10.245], [2.941, 9.176, 9.688], [1.441, 1.63, 7.773], [7.373, 2.01, 6.257], [2.531, 6.176, 7.788], [7.741, 3.559, 6.709], [5.068, 5.57, 8.068], [2.299, 7.861, 5.847], [6.284, 1.317, 8.529], [3.048, 0.411, 12.009], [1.18, 3.186, 10.062], [8.69, 6.271, 9.889], [4.879, 4.282, 12.358], [8.431, 7.978, 13.28], [8.574, 0.166, 7.8], [8.632, 9.204, 12.25], [7.752, 3.458, 8.365], [4.99, 7.736, 11.394], [7.012, 2.424, 9.457], [6.246, 3.6, 11.825], [7.387, 1.368, 13.578], [7.122, 0.737, 7.272], [2.515, 6.272, 6.17], [0.587, 4.054, 7.793], [3.301, 0.096, 10.433], [6.437, 2.209, 12.572], [3.508, 5.39, 10.201], [2.121, 0.061, 5.869], [1.067, 1.28, 6.204], [4.606, 0.966, 14.52], [4.037, 5.784, 5.693], [10.129, 0.573, 5.87], [1.526, 8.688, 10.337], [3.575, 5.255, 8.622], [0.416, 9.106, 7.294], [7.53, 4.571, 12.05], [7.108, 8.424, 6.874], [4.045, 6.661, 12.311], [5.492, 5.781, 6.507], [1.964, 9.177, 6.744], [10.25, 9.564, 12.204], [8.191, 8.801, 10.752], [1.657, 3.068, 8.51], [7.347, 8.009, 8.433], [1.448, 3.106, 11.689], [6.292, 7.01, 10.743], [6.373, 9.893, 6.714], [1.039, 7.186, 12.539], [2.304, 4.374, 12.225], [1.089, 8.634, 11.918], [0.985, 2.749, 5.495], [1.237, 5.369, 5.622], [8.257, 2.198, 10.408], [6.233, 7.219, 6.241], [6.572, 4.59, 6.181], [0.334, 4.105, 6.193], [5.256, 8.806, 12.515], [9.62, 6.792, 19.357], [2.543, 8.252, 23.274], [0.78, 3.318, 25.089], [4.292, 7.138, 23.561], [6.038, 5.732, 23.075], [0.827, 9.562, 21.202], [4.271, 9.596, 21.175], [7.796, 0.511, 25.026], [6.036, 0.199, 21.047], [4.288, 3.322, 25.087], [0.787, 0.509, 25.032], [4.286, 1.887, 23.562], [6.283, 0.958, 14.743], [0.792, 7.135, 23.567], [9.45, 5.532, 20.97], [7.784, 3.321, 25.085], [9.371, 4.192, 19.319], [2.66, 4.148, 19.205], [2.496, 9.437, 19.282], [4.249, 4.342, 21.238], [9.535, 4.471, 24.662], [6.0, 1.574, 19.569], [6.05, 5.53, 20.949], [2.531, 0.475, 23.077], [9.624, 0.174, 21.001], [0.81, 6.898, 21.353], [7.761, 2.889, 19.769], [2.534, 4.47, 24.662], [2.516, 0.225, 20.976], [6.036, 3.003, 23.267], [0.826, 8.102, 19.616], [4.285, 5.762, 25.028], [0.782, 1.885, 23.56], [4.298, 8.57, 25.089], [6.304, 0.554, 17.784], [0.789, 4.402, 21.032], [6.037, 4.472, 24.656], [7.792, 8.571, 25.087], [6.043, 8.255, 23.266], [4.328, 8.146, 19.682], [7.732, 1.661, 21.434], [9.535, 5.731, 23.081], [2.554, 5.497, 20.973], [7.759, 4.356, 21.213], [9.545, 9.723, 24.658], [9.546, 8.253, 23.274], [5.99, 4.041, 19.421], [4.459, 1.095, 17.441], [7.827, 9.684, 20.971], [0.797, 8.568, 25.094], [5.927, 6.879, 19.438], [4.273, 2.925, 19.84], [0.824, 2.88, 19.705], [7.788, 1.887, 23.556], [6.045, 9.72, 24.657], [7.802, 6.851, 21.385], [4.064, 8.176, 17.578], [6.04, 0.478, 23.075], [7.783, 5.763, 25.034], [7.792, 7.138, 23.561], [4.289, 0.511, 25.03], [2.533, 2.999, 23.277], [9.541, 0.478, 23.071], [2.528, 5.727, 23.079], [0.425, 2.813, 17.71], [4.106, 10.05, 15.195], [4.289, 6.874, 21.428], [5.851, 9.597, 19.22], [0.786, 5.76, 25.039], [2.544, 9.72, 24.662], [9.582, 1.645, 19.648], [9.534, 3.005, 23.269], [9.194, 0.187, 15.321], [2.023, 1.678, 12.048], [0.877, 6.658, 14.612], [3.092, 10.054, 17.238], [8.474, 8.65, 15.514], [0.604, 2.387, 14.497], [4.576, 8.105, 14.438], [0.546, 10.485, 14.524], [6.43, 7.407, 15.006], [7.791, 8.226, 19.302], [0.965, 7.345, 17.641], [10.1, 5.439, 17.472], [2.876, 7.11, 15.159], [2.522, 1.643, 19.491], [2.79, 6.509, 17.231], [3.854, 2.284, 14.99], [9.691, 0.771, 17.464], [2.047, 2.827, 16.187], [7.69, 9.581, 17.312], [9.145, 4.245, 10.428], [1.386, 0.49, 16.387], [1.486, 5.036, 16.229], [8.511, 2.491, 13.978], [7.726, 1.949, 17.778], [7.772, 5.992, 14.053], [8.948, 6.551, 15.943], [4.274, 1.639, 21.433], [2.673, 6.843, 19.476], [9.874, 9.534, 19.136], [10.632, 8.532, 14.979]]}, "run_times": ["melt and quench of 2 cells with the learned potential PET-MAD, 64 runs (174 atoms): 2,977 to 5,186 s each on 4 vCPUs (AMD EPYC, Intel Xeon).", "r²SCAN relaxation in VASP, 128 runs (174 atoms): 2,202 to 7,858 s each on 16 vCPUs (AMD EPYC, Intel Xeon).", "HSE06 single point in VASP, 4 runs (174 atoms): 1,638 to 2,605 s each on 16 vCPUs (AMD EPYC, Intel Xeon)."]}